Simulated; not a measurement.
{"formula": "Au2TiSn", "space_group": "P4/mmm", "property": "Mössbauer parameters", "of": {"nucleus": "119Sn"}, "method": {"name": "r²SCAN", "program": "dft", "known_error": "In our tests its isomer shifts missed 27 measured ones by 0.12 mm/s on average, and its splittings were typically a quarter off, and too large for tin(II)."}, "notes": ["The parameters are for atoms at rest. Velocities are for the γ ray of 23.87 keV. The splitting has the sign of eQVzz, for the excited level's tabulated quadrupole moment Q of −132 mb (Stone, IAEA, INDC(NDS)-0833, 2021).", "The hyperfine field rests on the calculated magnetic order, leaves out its orbital and dipolar parts, and isn't given as a value. At Sb in Pd₂MnSb it was 15% too large (Phys. Rev. C 13, OSTI 7362589).", "The isomer shift is against CaSnO₃ or SnO₂, from the density at the nucleus by a straight line that is fitted to the measured shifts of 27 sites. How well it ranks similar crystals hasn't been tested.", "Spin–orbit coupling is left out, which can move the gradients at and beside Au and Sn. In our tests it moved some heavy elements' by next to nothing, and Bi's in Bi₂Se₃ by over half.", "The gradients are those of the magnetic state, whose order, uneven filling of the orbitals or slight distortion can give a site a gradient or an asymmetry that the structure's symmetry forbids.", "The remaining notes are on the crystal's structure and ground state.", "r²SCAN puts grey tin, the reference for Sn, about 0.1 eV per atom too far below white tin, the metal (against the real difference in Mehl et al., arXiv:2010.07168). So a metal's formation energy can be about 0.1 eV too high for each Sn atom, as our fit to measured intermetallics also finds, with a wide scatter. That changes its energy above the hull only where elemental Sn is a competing phase.", "r²SCAN can give a metal moments that are too large, or that the real one lacks, and can choose the wrong order."], "caution": "The crystal's structure or ground state is in some doubt; see the notes after the results.", "structure": {"cell": {"a": 4.125, "c": 4.32}, "sites": [["Au", "2e", 0, 0.5, 0.5], ["Ti", "1a", 0, 0, 0], ["Sn", "1c", 0.5, 0.5, 0]], "relaxed_in": "r²SCAN", "starting_structure": "a calculated one from the Alexandria database"}, "values": {"sites": {"Sn": {"isomer_shift_mm_per_s": 1.86, "quadrupole_splitting_mm_per_s": -1.82, "Vzz_1e21_V_per_m2": 21.9, "asymmetry": 0, "Vzz_axis": "along c", "contact_hyperfine_field_T": null}}}, "ground_state": {"method": "r²SCAN", "program": "dft", "energy_above_hull_meV_per_atom": 118, "magnetic_order": "antiferromagnetic"}, "notes_on_the_results": {"notes": ["At Sn the calculation gives a contact hyperfine field of zero.", "By Löwdin's projections, Sn's valence shell holds 1.54 s and 3.13 p electrons, of which the p orbital along the axis of Vzz holds 0.92 electrons, and the two across it 1.11 each on average. These counts move charge from anions to cations, so they compare only between sites with like neighbours, and to about 0.03 electron. In our tests an imbalance of under 0.2 electron followed the gradient poorly. In a few test crystals an s electron was worth about +3.6 mm/s of shift, and a p electron −0.4.", "The remaining notes are on the crystal's structure and ground state.", "A further run with spin–orbit coupling ended with markedly other moments than the ground state's, which may or may not be the coupling's doing."]}, "run_times": {"this_property": ["r²SCAN single point with electric field gradients, 2 runs (8 atoms, spin-polarised): 92 s (11×11×11 k-mesh) and 3.0 min (14×14×14 k-mesh) on 16 vCPUs (Intel Xeon).", "r²SCAN single point (8 atoms, 1,568 k-points, spin-polarised): 33 s on 16 vCPUs (AMD EPYC).", "Together these used 81 vCPU-minutes."]}}